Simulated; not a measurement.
{"step": "RuH(PF3)* → RuH* + PF3*", "face": "RuAl(110)", "about": "Part of a network of reactions for the thermal atomic layer deposition of RuAl on itself. The slab was cut from the crystal at rev-vdW-DF2's lattice (a = 2.993 Å), and is 6.3 Å thick, with its lowest 50% of atoms held and Al and Ru outermost. In rev-vdW-DF2 its surface energy is 42% above that of the lowest face that was tried, (100), at chemical potentials midway between those of the film's equilibria with its two neighbouring solids. In rev-vdW-DF2's tests of this slab with Cl, CO and an adatom, a finer k-mesh than the energies' moved an energy of adsorption by up to 0.007 eV (0.4%), a wider cell (where the site was the same) by 0.01 eV (0.6%), and more held layers by 0.05 eV (2.7%), where the percentages are of those energies' mean size. The clean slab has no moment in rev-vdW-DF2, but r²SCAN+rVV10 has a magnetic state that is 1 meV an atom lower, which isn't used.", "method": "Plane-wave PAW DFT in our DFT code. rev-vdW-DF2 made the structures and vibrations, from starts that learned potentials proposed, and r²SCAN+rVV10, optB88-vdW and RPBE are single points on those structures. optB88-vdW is close kin to rev-vdW-DF2, so their agreement shows little, and RPBE has no dispersion, so it binds large fragments too weakly. A star marks what is adsorbed. Each fragment is alone in its cell on a clean face, where a film that grows is crowded and rough. Energies are electronic, with no zero-point energy unless they say so. The slab is Al32Ru32, with its lowest 32 atoms held, in a cell of 1.01 nm² by 22.5 Å, with a dipole correction. Its k-mesh is 2×2 shifted for structures and 3×3 for energies, which are extrapolated from a Gaussian smearing of 0.2 eV. Each energy had a search for lower electronic states. rev-vdW-DF2's also tested for a magnet, and the other methods have spin only where it found one. Wavenumbers are with the slab held still, so by the reduced mass the stretch of a bond to one of its atoms is too low, by up to about half where that atom is much the lighter. Reactants and products are each at their lowest found, and apart, from runs that aren't among those timed here. Atoms count as bonded within 1.22 times the sum of their covalent radii plus 0.1 Å, and hollows of different stacking aren't told apart.", "search": "The learned potential PET-MAD began 18 scans and 40 guesses with the bonds half made, and refined the lowest, which it also tried at 24 other places. Another learned potential climbed from 32 copies of the lowest tops. DFT tried 2 of the lowest paths, and a lower one may exist. Moves between sites and conformers are taken to be faster than the step. One calculator jumped between all these structures, which is the likely cause of any warning on its trajectory's energy.", "known_errors": ["Against 15 barriers of small molecules on Ru, Rh, Ir and NiAl, derived from measurements (three are those of functionals that match molecular beams, one of them RPBE), the mean absolute error was 0.41 eV (46% of the mean size) in rev-vdW-DF2, 0.50 (55%) in r²SCAN+rVV10, 0.35 (39%) in optB88-vdW and 0.16 (18%) in RPBE. On average rev-vdW-DF2 put the 7 from the gas 0.56 eV (77%) too low, the 5 splittings on the surface 0.29 eV (31%) too low and the 3 recombinations 0.28 eV (22%) too high. In rev-vdW-DF2, 29 differences between them of over 0.2 eV (0.87 on average) were 58% off, and 86% had the right sign. So rev-vdW-DF2 missed our pass mark (0.2 eV and 25%, with differences under 50% off and 85% right in sign). RPBE met it. Trends between faces are barely tested. No measured case had a halogen, a precursor or a large ligand, or was on Mo or a silicide.", "In all 26 whole reactions that were checked against tabulated enthalpies (of metal halides, carbonyls and RuO₄), all four methods put the way from the gaseous precursor to the film too far uphill, by a mean 1.6 to 1.9 eV a molecule (47% to 57% of the mean size). Their spread doesn't show this error, and how it's shared among the steps is unknown.", "A random 162 steps were searched again on PET-MAD alone, about three times as hard and from another seed. In rev-vdW-DF2 its top was over 0.1 eV lower (about 14% of a typical barrier) in 24, and that much higher in 11. Only 10 of the lower ones were converged saddles that lead to the products, and those were at most 0.5 eV lower.", "As a test of the program alone, VASP made r²SCAN+rVV10 single points on the same structures for 1099 steps of smaller fragments without spin. Its barriers differed from our DFT code's by a mean 0.004 eV (0.6% of their mean size), and by at most 0.03."], "outcome": "The top is a saddle that was converged on DFT's forces, with a negative curvature along its mode. DFT relaxations from its two sides gave the structures before and after it. Those could stop at 0.05 eV/Å, so either may be a shelf and no true minimum.", "top_above_the_reactants_eV": {"rev-vdW-DF2": 0.11, "r²SCAN+rVV10": 0.17, "optB88-vdW": 0.12, "RPBE": 0.05, "range": "0.12 eV, 107% of their mean size (0.06 eV without RPBE)"}, "reaction_energy_eV": {"rev-vdW-DF2": 0.09, "r²SCAN+rVV10": 0.12, "optB88-vdW": 0.09, "RPBE": -0.01, "range": "0.13 eV, of values near zero (0.03 eV without RPBE)", "signs": "too near zero to tell"}, "rates": {"about": "By transition-state theory, at kT/h over the highest in free energy of the top and the two sides, with no tunnelling, diffusion or count of equivalent paths. Where two fragments meet, a constant is per site, and is to be multiplied by both coverages. The adsorbate's atoms vibrate harmonically on a rigid slab, with imaginary modes and those under 50 cm⁻¹ raised to that, which understates the entropy of what is loosely bound.", "°C": [200, 300, 400], "forward": {"rev-vdW-DF2_zero_point_change_to_the_top_eV": -0.01, "rev-vdW-DF2_prefactor_over_the_top_at_300_°C_per_s": "4.6e+12", "log10_rate_constant_per_s": {"rev-vdW-DF2": [11.6, 11.8, 11.9], "r²SCAN+rVV10": [11.0, 11.3, 11.5], "optB88-vdW": [11.5, 11.7, 11.9], "RPBE": [12.2, 12.3, 12.4], "range": [1.2, 1.0, 0.9], "range_without_RPBE": [0.6, 0.5, 0.4]}}, "backward": {"rev-vdW-DF2_zero_point_change_to_the_top_eV": -0.01, "rev-vdW-DF2_prefactor_over_the_top_at_300_°C_per_s": "1.7e+12", "log10_rate_constant_per_s": {"rev-vdW-DF2": [12.1, 12.1, 12.1], "r²SCAN+rVV10": [11.8, 11.9, 11.9], "optB88-vdW": [12.0, 12.0, 12.0], "RPBE": [11.7, 11.7, 11.8], "range": [0.4, 0.4, 0.3], "range_without_RPBE": [0.3, 0.2, 0.2]}}}, "in_rev-vdW-DF2": {"apart": {"RuH(PF3)*": "Ru to 1 Al and 2 Ru; P to 1 Ru; H to 1 Ru", "RuH*": "Ru to 2 Al and 2 Ru", "PF3*": "P to 1 Ru"}, "along_the_path": {"before": {"eV_against_the_top_on_the_structures_mesh": -0.1, "parting_Ru1–F4_Å": 2.28, "bonded": "Ru to 1 Al and 2 Ru; P to 1 Ru; H to 1 Ru"}, "top": {"eV_against_the_top_on_the_structures_mesh": 0.0, "parting_Ru1–F4_Å": 3.02, "bonded": "Ru to 2 Al and 2 Ru; P to 1 Ru; H to 1 Ru"}, "after": {"eV_against_the_top_on_the_structures_mesh": -0.14, "parting_Ru1–F4_Å": 3.6, "bonded": "Ru to 2 Al and 2 Ru; P to 1 Ru; H to 1 Ru"}}, "at_the_top": {"bonds_to_the_slab_Å": {"Ru1–Ru(s)": [2.3, 2.47], "Ru1–Al(s)": [2.51, 3.02], "P3–Ru(s)": [2.18], "H6–Ru(s)": [1.73]}, "own_bonds_Å": {"F2–P3": 1.59, "P3–F4": 1.62, "P3–F5": 1.59, "Ru1–H6": 1.84}, "bader_charge_e": -0.72, "bader_charges_e": {"Ru1": -0.32, "F2": -0.81, "P3": 2.24, "F4": -0.82, "F5": -0.81, "H6": -0.2}, "work_function_eV": {"clean": 4.91, "with_it": 4.97}, "d_band_centre_of_the_bonded_atoms_when_clean_eV": -0.83, "largest_move_of_a_slab_atom_Å": 0.17, "wavenumbers_cm-1": "23 32 41 64 128 193 197 200 210 304 347 348 490 703 782 791 802 1492", "structure_Å": "Ru1 0.00 0.00 1.75; F2 5.04 -0.60 3.18; P3 3.81 -1.08 2.30; F4 2.73 -0.15 3.05; F5 3.48 -2.39 3.16; H6 -1.40 -1.20 1.75; Al(s) -2.15 1.30 0.08; Al(s) 1.41 -1.25 0.09; Ru(s) -1.32 -1.17 0.02; Ru(s) 0.49 1.34 -0.05; Ru(s) 3.95 -1.18 0.13"}}, "doubts": ["Some of these results are doubtful; see the notes after them."], "notes_on_the_results": {"doubts": ["RuH(PF3)* has a ligand that touches its Ru only by another atom than the usual P, which is 3.48 Å away.", "On a rigid slab the saddle has no imaginary mode, so its lowest one is left out of the rates."]}, "run_times": ["a search for a fragment's poses with the learned potential PET-MAD (70 atoms): 507 s on 16 vCPUs (AMD EPYC).", "a search for a step's saddles with the learned potential PET-MAD (70 atoms): 1,297 s on 16 vCPUs (AMD EPYC).", "rev-vdW-DF2 search for a saddle and its ends in our DFT code, with the learned potential PET-MAD choosing the steps, 2 runs (70 atoms): 526 to 651 s each on 16 vCPUs (Intel Xeon).", "rev-vdW-DF2 relaxation of a slab in our DFT code (64 atoms): 22 s on 16 vCPUs (AMD EPYC).", "rev-vdW-DF2 single point on a slab in our DFT code, with a search for lower electronic states, 3 runs (64 to 70 atoms): 40 to 566 s each on 16 vCPUs (AMD EPYC, Intel Xeon).", "r²SCAN+rVV10 single point on a slab in our DFT code, with a search for lower electronic states, 2 runs (64 to 70 atoms): 60 to 77 s each on 16 vCPUs (AMD EPYC).", "optB88-vdW single point on a slab in our DFT code, with a search for lower electronic states, 2 runs (64 to 70 atoms): 32 to 61 s each on 16 vCPUs (AMD EPYC, Intel Xeon).", "RPBE single point on a slab in our DFT code, with a search for lower electronic states, 2 runs (64 to 70 atoms): 22 to 105 s each on 16 vCPUs (Intel Xeon).", "searches for saddles and their ends with a learned potential, and not DFT (70 atoms): 30 s on one shared H100.", "rev-vdW-DF2 force constants of an adsorbate by finite differences in our DFT code (70 atoms): 256 s on 16 vCPUs (AMD EPYC)."]}